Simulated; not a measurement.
{"formula": "Mn(CO3)2", "space_group": "P2_1/c", "property": "refractive index and optical absorption", "method": {"name": "r²SCAN+U by independent particles, moved to HSE06's gap, without excitons, local fields, phonons or spin–orbit coupling", "program": "dft", "known_error": "We have no test on magnets, and in our tests on 54 other crystals with direct gaps over 1.2 eV, it missed the refractive index measured below the gap by 3% on average."}, "notes": ["In a magnet one shift for all transitions is crude, and those within an ion's own shell, which colour many such crystals, are missing.", "The onsets share the error of HSE06's gap. In our tests on 44 magnetic insulators of 3d metals, HSE06 missed the measured gap, mostly an edge of absorption, by 0.7 eV on average, and was usually too wide.", "Coordinates of k are in the reciprocal axes of the conventional cell.", "The remaining notes are on the crystal's structure and ground state.", "In our tests on oxides, the gap in r²SCAN with a U missed measured ones by 0.5 eV on average, and was about as often too wide as too narrow.", "r²SCAN+U can choose the wrong magnetic order, or give one to a crystal that really has none."], "structure": {"cell": {"a": 4.507, "b": 5.295, "c": 8.779, "beta": 120.33}, "sites": [["Mn", "2a", 0, 0, 0], ["C", "4e", 0.3509, 0.2444, 0.3473], ["O", "4e", 0.0764, 0.2696, 0.3541], ["O", "4e", 0.354, 0.7096, 0.5161], ["O", "4e", 0.3409, 0.1628, 0.208]], "relaxed_in": "r²SCAN+U (U = 1.7 eV on Mn)", "starting_structure": "a calculated one from the Open Quantum Materials Database"}, "values": {"refractive_index_at_long_wavelengths": 2.17, "electronic_permittivity": 4.71, "refractive_index_at_589_nm": 2.35, "refractive_index_at_589_nm_by_polarisation": {"along b": 2.08, "at 26° from a": 2.45, "at 56° from c": 2.5}, "birefringence_at_long_wavelengths": 0.355, "birefringence_at_589_nm": 0.414, "abbe_number": 6.9, "onset_of_direct_absorption_at_1_per_μm_eV": 3.02, "onset_above_band_gap_eV": 0.07, "onset_of_direct_absorption_at_10_per_μm_eV": 3.11, "direct_absorption_at_589_nm_per_μm": 0, "efficiency_of_an_ideal_solar_cell_0.5_μm_thick_by_direct_absorption_percent": 4.1}, "ground_state": {"method": "r²SCAN+U", "program": "dft", "energy_above_hull_meV_per_atom": 50, "magnetic_order": "ferromagnetic"}, "notes_on_the_results": {"notes": ["Every transition is moved up by 1.09 eV, which makes the least direct gap 3.02 eV, as in HSE06. The band gap in HSE06 is 2.95 eV, and without phonons nothing is absorbed between the two.", "The transition across r²SCAN+U's least direct gap, at a point near k = (0.34, 0, 0.06), is weak: its Kane energy 2|p|²/m is 0.19 eV, as a mean over polarisations. The first transition at that point whose mean Kane energy is 1 eV or more lies 2.45 eV higher. But absorption is strong just above that gap, so the transition across the least direct gap doesn't describe the edge.", "Some polarisation reaches 1 per μm at 3.02 eV, and at 3.10 eV all of them do, a spread of 0.08 eV. The first polarisation lies along b and the last at 18° from a, 90° apart.", "Up to 10 eV, the mean ε₂, smoothed by 0.1 eV, has peaks of 5.7 at 3.3 eV, 6.2 at 4.3 eV, 5.0 at 5.1 eV and 3.0 at 9.6 eV.", "Sunlight (AM1.5G) offers 2.1 mA/cm² above the band gap of 2.95 eV, of which a film 500 nm thick on a mirror, with no reflection at its front, absorbs 1.7 by direct transitions. With only the radiative loss of a perfect absorber with that gap, a film's efficiency would be 4.1%."]}, "run_times": {"this_property": ["HSE06 single point with band energies (18 atoms, 40 k-points, bands at 6 k-points, spin-polarised): 44 s on 16 vCPUs (AMD EPYC).", "r²SCAN+U single point with independent-particle optics, 2 runs (18 atoms, 224 k-points, spin-polarised): 34 s (1 k-point for the optics, 34 empty bands) and 6.8 min (55 empty bands, k·p interpolation between the k-points) on 16 vCPUs (AMD EPYC).", "Together these used 2.2 vCPU-hours."]}}